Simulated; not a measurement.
{"formula": "Sb3SeI4Cl3", "space_group": "P3m1", "property": "relaxed structure and formation energy", "method": {"name": "r²SCAN+rVV10", "program": "our DFT code", "known_error": "On layered crystals in our tests, it missed measured formation enthalpies by 0.08 eV per atom and volumes by 1.9% on average. Its competing phases and elements may have used any of our builds. Put on one zero, their energies agreed within 0.13 meV per atom in nine of ten, but about one magnetic run in fifty ended in another state."}, "notes": ["A learned potential took the relaxation's first steps, and DFT finished it. No distortion of lower symmetry was looked for, except any that an order of spins or orbitals brings, so the crystal may be unstable against one.", "The values with spin–orbit coupling rest on a further run, with no atom moved. All the others leave it out. In our tests on six compounds, our DFT code and VASP differed by 0.01 eV per atom on average in the coupling's effect on the formation energy.", "The hull is built from a list of measured and predicted phases of these elements, in the same method. Most of those were relaxed by a learned potential and then loosely by DFT, which in a few left the potential's cell as it was.", "A label such as I1 counts that element's sites, in the structure's order.", "Our list of phases has no other structure of this formula, so none was compared.", "The gap of a halide in r²SCAN+rVV10 is typically 25 to 35% too narrow, by our tests.", "With spin–orbit coupling a gap in r²SCAN+rVV10 is usually too narrow, so it needn't be nearer the real one than the gap without."], "structure": {"cell": {"a": 8.276, "c": 6.651}, "sites": [["Sb", "3d", 0.1574, 0.8426, 0], ["Se", "1a", 0, 0, 0.2402], ["I", "1b", "1/3", "2/3", 0.7081], ["I", "3d", 0.5075, 0.4925, 0.2541], ["Cl", "3d", 0.8496, 0.1504, 0.7676]], "relaxed_in": "r²SCAN+rVV10", "before_relaxation": {"source": "a calculated one from the Open Quantum Materials Database", "space_group": "P3m1", "cell": {"a": 8.378, "c": 7.099}, "sites": [["Sb", "3d", 0.1578, 0.8422, 0], ["Se", "1a", 0, 0, 0.2265], ["I", "1b", "1/3", "2/3", 0.7196], ["I", "3d", 0.5036, 0.4964, 0.2431], ["Cl", "3d", 0.8501, 0.1499, 0.7852]]}}, "values": {"formation_energy_eV_per_atom": -0.573, "energy_above_hull_meV_per_atom": 60, "cohesive_energy_eV_per_atom": 2.47, "band_gap_eV": 1.86, "gap_is_direct": false, "least_direct_gap_eV": 2.2, "density_g_per_cm3": 4.45, "volume_Å3_per_atom": 35.87, "magnetic_order": "none", "formation_energy_with_spin_orbit_eV_per_atom": -0.561, "band_gap_with_spin_orbit_eV": 1.58, "least_direct_gap_with_spin_orbit_eV": 1.9, "dimensions_of_bonding": 2, "is_polar": true, "nearest_neighbours_Å": {"Sb–Cl": 2.69, "Sb–Se": 2.76, "Sb–I": 3.03}, "neighbours": {"Sb": "2 Cl at 2.69 Å, 1 Se at 2.76 Å and 3 I (2 at 3.03 and 1 at 3.18 Å) [SbCl₂SeI₃ octahedron]", "Se": "3 Sb at 2.76 Å", "I1": "3 Sb at 3.18 Å", "I2": "2 Sb at 3.03 Å (92° apart)", "Cl": "2 Sb at 2.69 Å (93° apart)"}, "shortest_distances_of_other_pairs_Å": {"Sb–Sb": 3.91}, "lowest_mixture_of_other_formulas": [{"formula": "SbCl3", "space_group": "Pnma", "share_of_atoms": 0.364, "formation_energy_eV_per_atom": -1.099, "structure_is_from": "the Materials Project"}, {"formula": "SbI3", "space_group": "R-3", "share_of_atoms": 0.364, "formation_energy_eV_per_atom": -0.367, "structure_is_from": "the Materials Project"}, {"formula": "SbSeI", "space_group": "Pnma", "share_of_atoms": 0.273, "formation_energy_eV_per_atom": -0.366, "structure_is_from": "the Materials Project"}], "energy_above_that_mixture_meV_per_atom": 60}, "notes_on_the_results": {"notes": ["Through its 1 Se, 3 I and 2 Cl, Sb shares edges with 4 Sb.", "The strongest bonds, judged by their lengths, form layers, and the shortest contact between those is I–I at 3.92 Å.", "The formation energy is relative to rhombohedral Sb, trigonal Se, solid I₂ and Cl₂ molecules.", "No moments survive from a start with parallel spins.", "The band gap is indirect, from a point near k = (0.26, 0.26, 0.48) to A. The least direct gap lies at A. Here k is in the reciprocal axes of the conventional cell."]}, "run_times": {"relaxation_and_ground_state": ["Our DFT code, r²SCAN+rVV10 single point, 2 runs (11 atoms): 16 s (18 k-points) and 38 s (36 k-points, spin-polarised) on 4 vCPUs (Intel Xeon).", "Our DFT code, r²SCAN+rVV10 relaxation, 2 runs (11 atoms, 36 k-points): 26 s (2 steps) and 54 s (7 steps) on 4 vCPUs (Intel Xeon).", "Our DFT code, r²SCAN+rVV10 relaxation (11 atoms, 150 k-points, 2 steps): 20 s on 16 vCPUs (Intel Xeon).", "Our DFT code, r²SCAN+rVV10 single point with band energies, 3 runs (11 atoms, 36 k-points): from 11 s (bands at 58 k-points) to 26 s (bands at 60 k-points) on 16 vCPUs (Intel Xeon), summing to 56 s.", "Our DFT code, r²SCAN+rVV10+SOC single point with band energies, 2 runs (11 atoms, 18 k-points): 12 s (bands at 11 k-points) and 25 s (with a search for the band edges over many further k-points) on 16 vCPUs (Intel Xeon).", "Together these used 39 vCPU-minutes."]}}